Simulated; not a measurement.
{"formula": "C24H28F10N2O6", "space_group": "P-1", "property": "electric field gradients and quadrupole couplings", "method": {"name": "r²SCAN+rVV10", "program": "dft", "known_error": "In our tests on 74 crystals, 83 quadrupole couplings of various elements lay typically 10% from the measured ones, and within 25% four times in five, though small ones can be far off."}, "notes": ["The gradients are for atoms at rest. Vzz is the tensor's principal value of largest size. A coupling is the size of eQVzz/h, for the isotope's tabulated quadrupole moment Q (Stone, IAEA, INDC(NDS)-0833, 2021). A site's number counts its element's sites in the structure's order.", "Our tests had no ²H, and no ¹⁴N in a molecule. Where water or a CH₃, NH₃ or NH₄ group turns, a measured coupling is an average, and can be far smaller.", "The remaining notes are on the crystal's structure and ground state.", "In a crystal of molecules, the gap in r²SCAN+rVV10 was typically 35 to 45% narrower than by G₀W₀ in our tests."], "caution": "Some of these results are doubtful; see the notes after them.", "values": {"sites": {"C1": {"Vzz_1e21_V_per_m2": 4.43, "asymmetry": 0.4}, "C2": {"Vzz_1e21_V_per_m2": -1.46, "asymmetry": 0.93}, "C3": {"Vzz_1e21_V_per_m2": 4.67, "asymmetry": 0.18}, "C4": {"Vzz_1e21_V_per_m2": 3.82, "asymmetry": 0.15}, "C5": {"Vzz_1e21_V_per_m2": 4.51, "asymmetry": 0.15}, "C6": {"Vzz_1e21_V_per_m2": 4.74, "asymmetry": 0.18}, "C7": {"Vzz_1e21_V_per_m2": 3.64, "asymmetry": 0.05}, "C8": {"Vzz_1e21_V_per_m2": 4.31, "asymmetry": 0.42}, "C9": {"Vzz_1e21_V_per_m2": 3.7, "asymmetry": 0.11}, "C10": {"Vzz_1e21_V_per_m2": 3.68, "asymmetry": 0.17}, "C11": {"Vzz_1e21_V_per_m2": 3.8, "asymmetry": 0.16}, "C12": {"Vzz_1e21_V_per_m2": 3.61, "asymmetry": 0.09}, "H1": {"Vzz_1e21_V_per_m2": 3.53, "asymmetry": 0.17, "isotope": "2H", "quadrupole_coupling_size_MHz": 0.244, "highest_NQR_line_MHz": 0.194}, "H2": {"Vzz_1e21_V_per_m2": 2.56, "asymmetry": 0.07, "isotope": "2H", "quadrupole_coupling_size_MHz": 0.177, "highest_NQR_line_MHz": 0.136}, "H3": {"Vzz_1e21_V_per_m2": 2.66, "asymmetry": 0.08, "isotope": "2H", "quadrupole_coupling_size_MHz": 0.184, "highest_NQR_line_MHz": 0.142}, "H4": {"Vzz_1e21_V_per_m2": 3.37, "asymmetry": 0.17, "isotope": "2H", "quadrupole_coupling_size_MHz": 0.233, "highest_NQR_line_MHz": 0.184}, "H5": {"Vzz_1e21_V_per_m2": 2.59, "asymmetry": 0.09, "isotope": "2H", "quadrupole_coupling_size_MHz": 0.179, "highest_NQR_line_MHz": 0.138}, "H6": {"Vzz_1e21_V_per_m2": 2.62, "asymmetry": 0.08, "isotope": "2H", "quadrupole_coupling_size_MHz": 0.181, "highest_NQR_line_MHz": 0.139}, "H7": {"Vzz_1e21_V_per_m2": 2.59, "asymmetry": 0.08, "isotope": "2H", "quadrupole_coupling_size_MHz": 0.179, "highest_NQR_line_MHz": 0.138}, "H8": {"Vzz_1e21_V_per_m2": 2.59, "asymmetry": 0.08, "isotope": "2H", "quadrupole_coupling_size_MHz": 0.179, "highest_NQR_line_MHz": 0.138}, "H9": {"Vzz_1e21_V_per_m2": 2.59, "asymmetry": 0.08, "isotope": "2H", "quadrupole_coupling_size_MHz": 0.179, "highest_NQR_line_MHz": 0.138}, "H10": {"Vzz_1e21_V_per_m2": 2.63, "asymmetry": 0.06, "isotope": "2H", "quadrupole_coupling_size_MHz": 0.182, "highest_NQR_line_MHz": 0.139}, "H11": {"Vzz_1e21_V_per_m2": 2.64, "asymmetry": 0.07, "isotope": "2H", "quadrupole_coupling_size_MHz": 0.182, "highest_NQR_line_MHz": 0.14}, "H12": {"Vzz_1e21_V_per_m2": 2.56, "asymmetry": 0.07, "isotope": "2H", "quadrupole_coupling_size_MHz": 0.177, "highest_NQR_line_MHz": 0.136}, "H13": {"Vzz_1e21_V_per_m2": 2.62, "asymmetry": 0.08, "isotope": "2H", "quadrupole_coupling_size_MHz": 0.181, "highest_NQR_line_MHz": 0.139}, "H14": {"Vzz_1e21_V_per_m2": 2.53, "asymmetry": 0.08, "isotope": "2H", "quadrupole_coupling_size_MHz": 0.175, "highest_NQR_line_MHz": 0.134}, "O1": {"Vzz_1e21_V_per_m2": -19.0, "asymmetry": 0.84, "isotope": "17O", "quadrupole_coupling_size_MHz": 11.8, "highest_NQR_line_MHz": 3.2}, "O2": {"Vzz_1e21_V_per_m2": -19.4, "asymmetry": 0.85, "isotope": "17O", "quadrupole_coupling_size_MHz": 12.0, "highest_NQR_line_MHz": 3.25}, "O3": {"Vzz_1e21_V_per_m2": -19.1, "asymmetry": 0.86, "isotope": "17O", "quadrupole_coupling_size_MHz": 11.8, "highest_NQR_line_MHz": 3.19}, "N": {"Vzz_1e21_V_per_m2": -8.59, "asymmetry": 0.42, "Vzz_axis": "at 76° to the line to its nearest atom, an H", "isotope": "14N", "quadrupole_coupling_size_MHz": 4.24, "highest_NQR_line_MHz": 3.63}, "F1": {"Vzz_1e21_V_per_m2": 29.0, "asymmetry": 0.12}, "F2": {"Vzz_1e21_V_per_m2": 28.7, "asymmetry": 0.11}, "F3": {"Vzz_1e21_V_per_m2": 29.4, "asymmetry": 0.09}, "F4": {"Vzz_1e21_V_per_m2": 28.4, "asymmetry": 0.09}, "F5": {"Vzz_1e21_V_per_m2": 29.0, "asymmetry": 0.12}}}, "structure": {"cell": {"a": 9.126, "b": 9.45, "c": 9.221, "alpha": 102.86, "beta": 105.74, "gamma": 115.25}, "sites": [["C", "2i", 0.0041, 0.2166, 0.4764], ["C", "2i", 0.0008, 0.427, 0.6829], ["C", "2i", 0.0774, 0.738, 0.4313], ["C", "2i", 0.1087, 0.936, 0.1373], ["C", "2i", 0.1676, 0.3374, 0.4905], ["C", "2i", 0.1628, 0.5463, 0.6898], ["C", "2i", 0.1966, 0.2582, 0.9624], ["C", "2i", 0.2446, 0.504, 0.596], ["C", "2i", 0.2756, 0.9579, 0.121], ["C", "2i", 0.3537, 0.4181, 0.0998], ["C", "2i", 0.4719, 0.8554, 0.1682], ["C", "2i", 0.4848, 0.7144, 0.2084], ["H", "2i", 0.0114, 0.4162, 0.1352], ["H", "2i", 0.0923, 0.0421, 0.126], ["H", "2i", 0.1184, 0.937, 0.2585], ["H", "2i", 0.1623, 0.6253, 0.2007], ["H", "2i", 0.1811, 0.2733, 0.8453], ["H", "2i", 0.2198, 0.1525, 0.9566], ["H", "2i", 0.2627, 0.9457, -0.0039], ["H", "2i", 0.3491, 0.4172, 0.2173], ["H", "2i", 0.388, 0.0851, 0.2065], ["H", "2i", 0.3828, 0.2668, 0.7721], ["H", "2i", 0.4201, 0.0213, 0.7358], ["H", "2i", 0.467, 0.7139, 0.3217], ["H", "2i", 0.482, 0.8508, 0.0514], ["H", "2i", 0.4772, 0.4248, 0.1001], ["O", "2i", 0.0391, 0.2208, 0.9861], ["O", "2i", 0.3044, 0.8315, 0.1568], ["O", "2i", 0.3494, 0.5595, 0.0758], ["N", "2i", 0.0835, 0.5313, 0.2288], ["F", "2i", 0.0769, 0.9442, 0.6291], ["F", "2i", 0.2399, 0.8568, 0.4543], ["F", "2i", 0.2485, 0.295, 0.4032], ["F", "2i", 0.2409, 0.7097, 0.7892], ["F", "2i", 0.3979, 0.6243, 0.6061]], "relaxed_in": "r²SCAN+rVV10", "starting_structure": "a measured one from the Crystallography Open Database"}, "ground_state": {"method": "r²SCAN+rVV10", "program": "dft", "energy_above_hull_meV_per_atom": 365, "magnetic_order": "none"}, "notes_on_the_results": {"notes": ["By Löwdin's projections, N's p orbital along the axis of Vzz holds 1.72 electrons, and the two across it 1.27 each on average. These counts move charge from anions to cations, so they compare only between sites with like neighbours, and to about 0.03 electron. In our tests such counts followed large changes of a gradient, but not always those of about 10%.", "Where the asymmetry is near 1, Vzz's sign and axis say little.", "The remaining notes are on the crystal's structure and ground state.", "Its volume ends 10% smaller and its cell's c ends 7% shorter than in the measured structure from which it began. The calculation leaves out thermal and zero-point expansion."]}, "run_times": {"this_property": ["r²SCAN+rVV10 single point with electric field gradients (70 atoms, 4×4×4 k-mesh): 36 s on 16 vCPUs (Intel Xeon).", "r²SCAN+rVV10 single point (70 atoms, 4×4×4 k-mesh): 72 s on 16 vCPUs (Intel Xeon).", "Together these used 29 vCPU-minutes."]}}